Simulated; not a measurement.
{"formula": "Sr6ZnIr2O12", "space_group": "C2/m", "property": "Bader charges", "method": {"name": "r²SCAN, with Bader's analysis of the density", "program": "our DFT code", "known_error": "In our tests on over 100 crystals, our DFT code's and VASP's mean charges of an element differed by 0.01 e in the median, and by about 0.3 e at most, in perchlorates, where our DFT code's match a calculation with all the electrons."}, "notes": ["Sites are numbered by element in the order of the structure's list, and are given only where an element's atoms differ by 0.05 e or more.", "A range is over the atoms of one site, which the magnetic order or its distortion makes unlike.", "A Bader charge is not an oxidation state: in a salt it's usually smaller, and in an alloy it also counts how the atoms share the space.", "Our own script averages the atoms' charges, and gives any maximum of the density on a bond between two like atoms of a non-metal or metalloid to those atoms.", "The values leave out spin–orbit coupling.", "The remaining notes are on the crystal's structure and ground state.", "The magnetic orders were compared without spin–orbit coupling, which is strong on Ir, and can change which is lowest.", "r²SCAN can choose the wrong magnetic order, or give one to a crystal that really has none."], "caution": "The crystal's structure or ground state is in some doubt; see the notes after the results.", "values": {"mean_charges_e": {"Sr": 1.6, "Zn": 1.39, "Ir": 2.0, "O": -1.25}, "charges_of_unlike_sites_e": {"O1": -1.13, "O2": -1.45, "O3": -1.29, "O4": -1.28, "O5": {"from": -1.2, "to": -1.13}}, "mean_basin_volumes_Å3": {"Sr": 16.6, "Zn": 8.0, "Ir": 10.8, "O": 13.6}}, "structure": {"cell": {"a": 16.703, "b": 5.559, "c": 6.887, "beta": 113.81}, "sites": [["Sr", "4i", 0.1111, 0, 0.7076], ["Sr", "4i", 0.207, 0, 0.293], ["Sr", "4i", 0.452, 0, 0.7134], ["Zn", "2a", 0, 0, 0], ["Ir", "4i", 0.3319, 0, 0.0006], ["O", "4e", 0.25, 0.25, 0], ["O", "4i", 0.0551, 0, 0.3285], ["O", "4i", 0.2801, 0, 0.6794], ["O", "4i", 0.387, 0, 0.3202], ["O", "8j", 0.0873, 0.2597, 0.001]], "relaxed_in": "r²SCAN", "starting_structure": "a guess, made by putting other elements into another crystal's structure, and relaxing or resizing it with learned potentials"}, "ground_state": {"method": "r²SCAN", "program": "our DFT code", "energy_above_hull_meV_per_atom": 4, "magnetic_order": "antiferromagnetic"}, "notes_on_the_results": {"notes": ["The remaining notes are on the crystal's structure and ground state.", "In its magnetic order, a distortion strains the crystal by up to 0.3% and shifts atoms by up to 0.04 Å, which is averaged out in the structure that is given.", "The ground state's band edges weren't searched for again with spin–orbit coupling, so its gap with that may be too wide.", "Without a U, the gap in r²SCAN of a compound with moments on an open d shell can be several times too narrow.", "By the formula's charges, its Ir has four 5d electrons, and in an octahedron spin–orbit coupling usually leaves such an ion with no moment (J = 0). So the real crystal may well have no moments on Ir, and no order of them. In our tests K₂OsBr₆ and Ba₂YIrO₆ kept their moments even with the coupling, though both are really non-magnetic (Warzanowski et al., doi:10.1103/PhysRevB.108.125120, 2023; and Hammerath et al., arXiv:1707.06027, 2017)."]}, "run_times": {"this_property": ["Our DFT code, r²SCAN single point with Bader charges (84 atoms, 72 k-points, spin-polarised): 20 min on 16 vCPUs (AMD EPYC)."]}}